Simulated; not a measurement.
{"formula": "YB3O6", "space_group": "Ibam", "property": "point defect", "of": {"defect": "Be on B's site", "site": ["B", "4b", 0.5, 0, 0.25]}, "method": {"name": "r²SCAN supercell at one k-point, searched from several starting structures in PBEsol, corrected for its size, and set against HSE06's band edges", "program": "VASP 6.6.1, with our DFT code for the band edges and the permittivity, and pydefect 0.10.1 for the correction", "known_error": "Twenty-four acceptors' levels were 0.26 eV from measured ones on average, and mostly too deep, and localised holes were up to 0.8 eV too deep; formation energies were 0.5 eV off for Schottky and Frenkel pairs, nearly all in halides, and a like calculation of neutral oxygen vacancies was 0.8 eV off."}, "notes": ["Charges from +1 to −1 were calculated, in a supercell of 80 atoms whose images lie 9.8 Å apart. There, at one mean-value k-point, away from Γ, VASP relaxed nine defect structures with PBEsol, and then, with r²SCAN, the best at each charge that the defect held. A relaxation stops, often at its first step in the second functional, once it is predicted to gain under 4 meV more in the first or 8 meV in the second, and that gain is counted. One that runs out of steps may have up to 50 meV left. The size correction (after Kumagai and Oba) uses a static permittivity of 7.4 to 8.9 by axis. Of two sites it is on the one that is lowest at a charge of −1, by 0.76 eV in PBEsol. Its other charges were started only there, and on another site its levels may differ.", "The remaining notes are on the crystal's structure and ground state.", "The gap in r²SCAN is typically 20 to 30% too narrow, by our tests."], "caution": "Some of these results are doubtful; see the notes after them.", "values": {"host_band_gap_eV": 6.93, "stable_charges": [0, -1], "further_charges_may_be_stable": true, "transition_levels": [{"charges": "0/-1", "above_valence_band_eV": 1.47, "below_conduction_band_eV": 5.46, "kind": "hole localised at the defect"}], "formation_energy_with_fermi_level_at_valence_band_top_eV": {"0": 1.73, "-1": 3.2}, "formation_energy_with_fermi_level_in_mid_gap_eV": -0.27, "growth_for_these_energies": {"favours_the_defect": "most", "chemical_potentials_from_elements_at_0_K_eV": {"Be": -5.1, "B": -4.74}, "in_equilibrium_with": ["O₂ gas at 1000 K and 1 bar", "solid YBO₃ from the Materials Project", "solid YB₅O₉ from the Materials Project", "solid YBe₂B₄O₈(BO₃) from the Materials Project"]}, "unpaired_electrons": {"0": 1, "-1": 0}, "capture_of_a_carrier": {"charge_before": 0, "captures": "electron", "zero_phonon_line_eV": 5.46, "relaxation_energy_eV": 1.29, "mean_phonon_energy_meV": 103, "huang_rhys_factor": 12.5, "classical_barrier_to_nonradiative_capture_eV": 3.38, "emission_peak_if_radiative_eV": 4.17, "emission_width_at_300_K_eV": 0.87}}, "structure": {"cell": {"a": 6.062, "b": 8.327, "c": 7.759}, "sites": [["Y", "4a", 0, 0, 0.25], ["B", "4b", 0.5, 0, 0.25], ["B", "8j", 0.1199, 0.3142, 0], ["O", "8j", 0.0664, 0.1588, 0], ["O", "16k", 0.1529, 0.3997, 0.1519]], "relaxed_in": "r²SCAN", "starting_structure": "a calculated one from the Materials Project"}, "ground_state": {"method": "r²SCAN", "program": "our DFT code", "energy_above_hull_meV_per_atom": 0, "magnetic_order": "none"}, "notes_on_the_results": {"notes": ["Aligned by the mean electrostatic potential, HSE06's valence-band top lies 0.90 eV below r²SCAN's, and its conduction-band bottom 0.40 eV above r²SCAN's, whose gap is 5.63 eV with the supercell's settings. Unless it is said below, a deep level stays put while those edges move, so its depth changes by that edge's shift.", "At the level (0/−1) the hole is localised on a single O (one with 1 B, 1 Be and 1 Y neighbours). Its energy is taken from the orbital that it empties, in the distorted cell with that orbital filled, since r²SCAN would spread it out, and moves with the valence-band top from r²SCAN to HSE06. It isn't known whether the defect can turn positive, since no starting structure put a second hole into the first one's distortion.", "At a charge of −1, it has 4 O at 1.60 Å, where B had 4 O at 1.46 Å. At a charge of 0 the defect has the localised hole. 65% of its orbital is on one O, with 17% on another O nearby. The first O's bond to B, of 1.36 Å, lengthens by 0.03 Å, its bond to Be, of 1.60 Å, lengthens by 0.08 Å, and its bond to Y, of 2.30 Å, lengthens by 0.20 Å.", "At a charge of 0 the defect can capture an electron from the conduction-band bottom, which frees 5.46 eV. The atoms then move, by 2.4 amu^½ Å in mass-weighted distance, and give 1.29 eV to phonons, so the emission peaks at 4.17 eV. Of that relaxation, 0.42 eV is the correction for the cell's size, mostly for the ions' polarisation beyond it. The motion and its forces are only those within the cell. By the forces that set off that motion, the phonons' mean energy is 103 meV, and so the Huang–Rhys factor is 13. That makes the band 0.86 eV wide at half its height in the cold, and 0.87 eV at 300 K. The two states' parabolas cross 3.4 eV up, which is the classical barrier to capture without light. Any error in HSE06's gap passes into these energies. Stiff modes rule the phonons' mean energy, so the Huang–Rhys factor is a lower bound. The electron is taken from its band's edge, though by this method it first traps itself in this crystal, by 0.37 eV, which would lower the zero-phonon line by as much. In our tests in GaN, this method's emission peaks were 0.15 to 0.9 eV too low.", "By this method a hole also traps itself in the perfect crystal, by 0.52 eV, so no more than the rest of its depth binds it to the defect.", "O₂ is taken as no richer than at 1000 K and 1 bar, and all else is at 0 K. With the Fermi level less than 3.73 eV below the conduction-band bottom its energy is below zero, so it would form until it had pushed the Fermi level back.", "Only the nearest neighbours are listed, so longer bonds may be left out. HSE06 often makes so wide a gap too narrow, by a few tenths of an eV or, in the widest, by over 2 eV, so levels may lie further from one edge or both than is given, and one just inside the true gap may be missed. The edges' error also passes into the formation energies of charged states, and of those with a shallow or localised carrier.", "Another form of this crystal is 1 meV per atom lower, so this one may be unstable to a distortion that this supercell can't hold.", "The remaining notes are on the crystal's structure and ground state.", "The crystal's relaxation began in space group C2/c with 20 atoms in the primitive cell, and ended within 0.03 Å of the higher symmetry of space group Ibam."]}, "run_times": {"this_property": ["Our DFT code, r²SCAN single point (20 atoms, 45 k-points): 13 s on 4 vCPUs (Intel Xeon).", "Our DFT code, r²SCAN single point (20 atoms, 6×6×6 k-mesh): 7 s on 16 vCPUs (AMD EPYC).", "Our DFT code, HSE06 single point with band energies (20 atoms, 3×3×3 k-mesh, bands at 1 k-point): 21 s on 16 vCPUs (AMD EPYC).", "Our DFT code, r²SCAN single point with band energies (20 atoms, 100 k-points, bands at 4 k-points): 10 s on 4 vCPUs (Intel Xeon).", "Our DFT code, r²SCAN DFPT Γ-point phonons, permittivity and Born charges with their ground state (20 atoms, 45 k-points, further k-points of its own for the field's response): 19 s on 16 vCPUs (AMD EPYC).", "pydefect, finite-size charge corrections, 14 runs: 2 to 4 s each on 4 vCPUs (AMD EPYC), summing to 39 s.", "Its runs, timed or not, include those on the perfect crystal, and any on an element, but not those behind its hull of competing phases."]}}